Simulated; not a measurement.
{"material": "amorphous Ge₁₄Se₄₇Te₃₉", "family": "infrared chalcogenide glasses", "design": {"base": "Se", "second": "Ge", "second_percent": 14, "third": "Te", "third_percent": 39, "fourth": null, "fourth_percent": 0}, "nominal_atomic_percent": {"Ge": 14.0, "Se": 47.0, "Te": 39.0}, "method": "One cell of this glass, which learned potentials quenched from the melt and DFT then relaxed. One cell's values scatter about the glass's. The melts were cooled under a load, which was chosen to bring six trial glasses near their measured densities. So fast a quench leaves more disorder than a real glass has, and the composition may really crystallise or unmix. VASP then calculated the cells in r²SCAN+rVV10 at one k-point, without spin. A cell counts as relaxed if no force is over 0.15 eV/Å. A learned potential proposes how the ions follow a strain or a field, and directions in which it slides are pinned. That can leave one cell's modulus a fifth too high. The moduli are Voigt's averages, an upper bound. Neighbours are counted within 0.4 Å of the sum of their covalent radii but not across four-membered rings, and their means are over the atoms. The mean bond length averages each kind of bond's median. The formation energy is from the elements' crystals and molecules, whose runs had their own cutoff and k-meshes, with no correction. The electrons' responses are plain r²SCAN's. The spectrum is of independent electrons on a finer mesh, with the empty bands raised by HSE06's shift. Tauc's line is fitted where α is 100,000 to 400,000 per cm. The index is at 1550 nm, from that spectrum alone. The index leaves out the defects' absorption, below the Tauc gap or under 0.25 eV in r²SCAN. A nearly gapless cell's index can be a fifth from the others'.", "check_against_measurements": {"summary": "Against measurements on chalcogenide films and glasses, this method's mean error, and its root-mean-square error in a change, were: density 3% low and 4% (32 cases, and 1 with no value); Young's modulus 14% low and 20% (32 cases); index 7% high and 11% (18 cases); dielectric constant κ 4% high and 24% (8 cases, and 2 with no value); Tauc gap 22% low and 29% (27 cases). Over amorphous materials of all sorts, they were 1% high and 2% for 50 bond lengths, and 1% high and 13% for 53 coordination numbers. Between like materials the Tauc gap did no better than predicting no change. There were too few cases to judge dielectric constant κ. No formation energy or thermal conductivity was compared.", "properties": {"density": {"bar": "met", "least_change_taken_as_resolved": "10%"}, "Young's modulus": {"bar": "missed, with an error in a change of 20%, against a bar of 13% and 44% for predicting no change", "least_change_taken_as_resolved": "22%"}, "refractive index": {"bar": "missed, with an error in a change of 11%, against a bar of 3.5% and 22% for predicting no change", "least_change_taken_as_resolved": "13%"}, "mean bond length": {"bar": "missed, with an error in a change of 2.7% among films, against a bar of 2% and 22% for predicting no change", "least_change_taken_as_resolved": "4%"}, "mean coordination number": {"bar": "missed, with an error in a change of 13% (15% among films), against a bar of 10% and 69% for predicting no change", "least_change_taken_as_resolved": "17%"}}, "failed": {"Tauc gap, between like materials": "an error in a change of 29%, against a bar of 9% and 24% for predicting no change"}}, "atoms_in_the_cell": {"Ge": 14, "Se": 47, "Te": 39}, "density_g_per_cm3": 4.891, "youngs_modulus_gpa": 18.26, "mean_coordination": 2.38, "mean_bond_length_angstrom": 2.544, "formation_energy_ev_per_atom": -0.024, "bulk_modulus_gpa": 14.52, "shear_modulus_gpa": 7.075, "failures": [], "structure_from_the_learned_potential": {"cubic_cell_side_angstrom": 14.892, "positions_angstrom": {"Ge": [[12.009, 12.825, 11.322], [7.752, 5.916, 4.978], [10.425, 12.968, 13.961], [4.181, 11.257, 10.916], [8.459, 13.038, 4.352], [10.698, 8.801, 6.399], [7.952, 9.458, 3.835], [5.726, 13.225, 13.416], [12.48, 1.462, 7.409], [10.502, 9.619, 9.823], [9.603, 0.162, 7.097], [4.686, 3.272, 9.109], [8.838, 3.781, 0.064], [7.554, 6.82, 1.451]], "Se": [[2.05, 10.65, 10.058], [3.298, 2.274, 7.538], [6.77, 8.061, 5.345], [3.567, 12.912, 12.532], [12.394, 11.703, 13.401], [10.718, 14.6, 12.244], [13.915, 10.773, 1.872], [10.775, 3.559, 1.417], [10.315, 12.746, 2.881], [10.941, 0.583, 9.009], [3.274, 4.198, 10.735], [10.353, 11.965, 9.815], [5.516, 12.26, 9.246], [6.699, 11.441, 4.168], [5.256, 6.272, 1.476], [12.86, 1.665, 0.129], [9.365, 5.343, 6.691], [5.487, 9.451, 11.823], [1.059, 0.305, 2.575], [10.266, 9.809, 4.275], [6.05, 1.645, 10.329], [14.488, 0.239, 7.242], [9.251, 12.776, 6.592], [0.953, 0.955, 12.91], [5.998, 12.232, 0.673], [8.551, 6.076, 14.314], [8.646, 11.382, 13.657], [8.861, 2.462, 13.01], [7.377, 12.326, 11.935], [7.196, 2.931, 1.537], [7.698, 9.177, 1.494], [1.006, 9.751, 5.811], [2.985, 9.964, 0.782], [9.093, 6.038, 3.067], [11.114, 1.081, 5.47], [7.655, 1.466, 7.383], [14.209, 13.005, 10.447], [9.611, 8.659, 11.798], [11.251, 6.505, 5.922], [6.204, 0.596, 13.907], [14.41, 14.858, 14.528], [7.236, 0.113, 3.834], [2.566, 0.959, 4.294], [3.676, 8.74, 2.817], [9.018, 8.989, 8.062], [2.415, 13.225, 7.275], [12.71, 8.806, 9.531]], "Te": [[10.185, 5.031, 10.079], [7.585, 5.656, 10.845], [0.518, 6.674, 4.312], [5.907, 4.068, 5.2], [12.881, 6.371, 0.935], [3.213, 3.001, 0.754], [2.66, 6.776, 13.357], [0.863, 10.353, 12.309], [13.731, 14.65, 3.72], [4.145, 14.502, 8.715], [0.635, 6.838, 1.492], [14.762, 0.541, 9.787], [6.546, 5.001, 8.333], [11.8, 7.614, 12.531], [14.375, 3.376, 1.314], [12.179, 8.955, 0.113], [3.531, 6.764, 7.496], [3.333, 13.435, 4.874], [3.384, 10.023, 4.979], [13.309, 3.16, 3.936], [3.726, 5.757, 4.823], [0.344, 7.628, 12.084], [9.942, 14.536, 1.088], [5.207, 4.426, 14.444], [4.205, 13.733, 1.638], [4.354, 7.205, 11.193], [11.13, 3.326, 12.113], [9.187, 2.221, 3.121], [0.596, 3.813, 9.091], [12.865, 9.981, 7.206], [1.227, 3.451, 13.489], [4.583, 1.949, 12.441], [13.898, 11.823, 4.165], [14.128, 4.522, 11.438], [1.83, 12.018, 1.515], [12.967, 3.982, 7.764], [5.892, 14.831, 6.171], [0.94, 7.539, 7.469], [0.987, 3.972, 4.723]]}}, "structure_relaxed_by_dft": {"cubic_cell_side_angstrom": 14.881, "positions_angstrom": {"Ge": [[12.176, 12.758, 11.498], [7.729, 5.932, 4.965], [10.442, 12.958, 14.035], [4.271, 11.283, 10.926], [8.294, 13.08, 4.383], [10.586, 8.782, 6.459], [7.849, 9.478, 3.855], [5.835, 13.26, 13.378], [12.437, 1.386, 7.368], [10.637, 9.506, 9.943], [9.557, 0.129, 7.138], [4.595, 3.258, 9.035], [8.816, 3.731, 0.073], [7.449, 6.772, 1.46]], "Se": [[2.137, 10.616, 10.112], [3.106, 2.399, 7.462], [6.762, 8.069, 5.43], [3.658, 12.949, 12.528], [12.445, 11.656, 13.603], [10.814, 14.558, 12.283], [13.935, 9.99, 1.827], [10.727, 3.561, 1.44], [10.176, 12.786, 2.934], [10.961, 0.502, 9.021], [3.173, 4.172, 10.671], [10.553, 11.854, 9.948], [5.526, 12.327, 9.191], [6.554, 11.455, 4.14], [5.19, 6.141, 1.497], [12.792, 1.723, 14.835], [9.331, 5.302, 6.67], [5.713, 9.509, 11.735], [0.985, 0.276, 2.412], [10.14, 9.902, 4.384], [5.957, 1.639, 10.25], [14.482, 0.226, 7.211], [9.019, 12.766, 6.649], [0.939, 1.307, 12.665], [6.074, 12.333, 0.694], [8.335, 5.981, 14.271], [8.69, 11.328, 13.668], [9.017, 2.477, 12.969], [7.504, 12.345, 11.921], [7.172, 2.879, 1.559], [7.587, 9.145, 1.511], [0.988, 9.76, 5.702], [3.109, 9.977, 0.762], [9.065, 6.049, 3.045], [11.068, 0.882, 5.442], [7.718, 1.588, 7.365], [14.348, 13.043, 10.6], [9.735, 8.378, 11.841], [11.197, 6.532, 5.929], [6.269, 0.664, 13.836], [14.428, 0.172, 14.238], [7.099, 0.195, 3.832], [2.381, 0.965, 4.22], [3.766, 8.751, 2.83], [9.022, 8.959, 8.23], [2.353, 13.122, 7.189], [12.779, 8.631, 9.378]], "Te": [[10.423, 4.857, 9.873], [7.751, 5.239, 10.74], [0.506, 6.797, 4.216], [5.853, 4.085, 5.152], [13.025, 5.993, 1.031], [3.078, 3.142, 0.659], [2.94, 6.97, 13.417], [0.885, 10.569, 12.349], [13.613, 14.415, 3.424], [4.012, 14.387, 8.725], [0.652, 7.053, 1.377], [14.721, 0.625, 9.746], [6.48, 5.014, 8.283], [11.723, 7.675, 13.244], [14.316, 3.285, 1.422], [11.744, 8.792, 0.97], [3.452, 6.785, 7.401], [3.37, 13.543, 4.85], [3.38, 10.045, 4.95], [13.231, 3.092, 4.025], [3.696, 5.774, 4.745], [0.535, 7.848, 12.408], [9.943, 14.583, 1.13], [5.204, 4.333, 14.299], [4.243, 13.84, 1.568], [4.56, 7.294, 11.176], [11.356, 3.43, 12.099], [9.103, 2.207, 3.214], [0.808, 3.65, 9.093], [12.807, 9.953, 7.197], [1.135, 3.755, 13.423], [4.549, 1.915, 12.416], [13.721, 11.663, 3.784], [14.068, 4.793, 11.205], [2.003, 12.069, 1.428], [12.967, 3.904, 7.742], [5.833, 0.134, 6.258], [0.882, 7.6, 7.357], [0.939, 4.072, 4.584]]}}, "run_times": ["melt and quench on a learned NEP in LAMMPS, and an anneal on PET-MAD-S 1.6, 6 runs (100 atoms): 1,098 to 1,154 s each on 4 vCPUs (AMD EPYC).", "r²SCAN+rVV10 relaxation in VASP, 6 runs (100 atoms): 895 to 1,883 s each on 16 vCPUs (AMD EPYC, Intel Xeon).", "a step, with no result, 4 runs: 66 to 161 s each on 16 vCPUs (AMD EPYC, Intel Xeon).", "r²SCAN+rVV10 elastic constants in VASP, 6 runs (100 atoms): 984 to 2,253 s each on 16 vCPUs (AMD EPYC, Intel Xeon).", "HSE06 levels in VASP, 4 runs (100 atoms): 253 to 345 s each on 16 vCPUs (AMD EPYC).", "r²SCAN optical spectrum in VASP, 4 runs (100 atoms): 557 to 1,071 s each on 16 vCPUs (AMD EPYC)."]}